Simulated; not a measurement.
{"formula": "ZrGeSeS3", "space_group": "Cmc2_1", "property": "relaxed structure and formation energy", "method": {"name": "r²SCAN+rVV10", "program": "dft", "known_error": "On layered crystals in our tests, it missed measured formation enthalpies by 0.08 eV per atom and volumes by 1.9% on average. Its competing phases and elements may have used one too. Put on one zero, their energies agreed within 0.13 meV per atom in nine of ten, but about one magnetic run in fifty ended in another state."}, "notes": ["A learned potential took the relaxation's first steps, and DFT finished it. No distortion of lower symmetry was looked for, except any that an order of spins or orbitals brings, so the crystal may be unstable against one.", "The hull is built from a list of measured and predicted phases of these elements, in the same method. Most of those were relaxed by a learned potential and then loosely by DFT, which in a few left the potential's cell as it was.", "In our tests the cohesive energies of 22 transition metals missed by 0.4 eV per atom on average, and a compound carries its elements' errors in proportion.", "A label such as S1 counts that element's sites, in the structure's order.", "Our list of phases has no other structure of this formula, so none was compared."], "caution": "Some of these results are doubtful; see the notes after them.", "values": {"formation_energy_eV_per_atom": -0.997, "energy_above_hull_meV_per_atom": 76, "cohesive_energy_eV_per_atom": 4.66, "band_gap_eV": 0.83, "gap_is_direct": false, "least_direct_gap_eV": 0.91, "density_g_per_cm3": 4.18, "volume_Å3_per_atom": 22.45, "magnetic_order": "none", "dimensions_of_bonding": 2, "is_polar": true, "nearest_neighbours_Å": {"S–S": 2.08, "Ge–S": 2.35, "Ge–Se": 2.45, "Zr–S": 2.61}, "neighbours": {"Zr": "5 S (4 at 2.61 and 1 at 2.72 Å), 2 Se at 2.74 Å and 1 Ge at 2.84 Å", "Ge": "2 S at 2.35 Å, 1 Se at 2.45 Å and 1 Zr at 2.84 Å [GeS₂Se, with angles of 95 and 101°]", "Se": "1 Ge at 2.45 Å and 2 Zr at 2.74 Å", "S1": "2 Ge at 2.35 Å (101° apart) and 1 Zr at 2.72 Å", "S2": "1 S at 2.08 Å and 2 Zr at 2.61 Å", "S3": "1 S at 2.08 Å and 2 Zr at 2.61 Å"}, "shortest_distances_of_other_pairs_Å": {"Zr–Zr": 3.62, "Ge–Ge": 3.62}, "lowest_mixture_of_other_formulas": [{"formula": "ZrS2", "space_group": "P-3m1", "share_of_atoms": 0.5, "formation_energy_eV_per_atom": -1.796, "structure_is_from": "the Materials Project"}, {"formula": "GeS2", "space_group": "I-42d", "share_of_atoms": 0.25, "formation_energy_eV_per_atom": -0.399, "structure_is_from": "the Materials Project"}, {"formula": "GeSe2", "space_group": "I-42d", "share_of_atoms": 0.25, "formation_energy_eV_per_atom": -0.301, "structure_is_from": "the Materials Project"}], "energy_above_that_mixture_meV_per_atom": 76}, "structure": {"cell": {"a": 3.624, "b": 14.328, "c": 10.374}, "sites": [["Zr", "4a", 0, 0.1512, 0], ["Ge", "4a", 0, 0.2805, 0.2076], ["Se", "4a", 0, 0.216, 0.4263], ["S", "4a", 0, 0.1177, 0.7422], ["S", "4a", 0, 0.4085, 0.6614], ["S", "4a", 0, 0.4793, 0.4863]], "relaxed_in": "r²SCAN+rVV10", "before_relaxation": {"source": "a calculated one from the Open Quantum Materials Database", "space_group": "Cmc2_1", "cell": {"a": 3.643, "b": 15.704, "c": 10.491}, "sites": [["Zr", "4a", 0, 0.158, 0], ["Ge", "4a", 0, 0.2786, 0.208], ["Se", "4a", 0, 0.2204, 0.429], ["S", "4a", 0, 0.1268, 0.7435], ["S", "4a", 0, 0.3977, 0.6602], ["S", "4a", 0, 0.4615, 0.4863]]}}, "notes_on_the_results": {"notes": ["Through its 2 Se and 5 S, Zr shares faces with 2 Zr, and edges with 2 Ge. Through its 1 Se and 2 S, Ge shares edges with 2 Zr, and corners with 2 Ge (Ge–S–Ge 101°).", "The strongest bonds, judged by their lengths, form layers, and the shortest contact between those is S–S at 3.60 Å.", "The formation energy is relative to ω-Zr (lower in r²SCAN+rVV10 than its usual form), diamond Ge, trigonal Se and orthorhombic S₈.", "No moments survive from a start with parallel spins.", "The band gap is indirect, from the zone-boundary point k = (0, 1, 0) to the zone-boundary point k = (0, 0, 0.5). The least direct gap lies at the zone-boundary point k = (0, 1, 0). Here k is in the reciprocal axes of the conventional cell.", "At its size, the gap in r²SCAN+rVV10 is typically 20 to 40% too narrow, by our tests, and can be under half the real one."]}, "run_times": {"relaxation_and_ground_state": ["The learned potential PET-MAD, first guess at the structure, which DFT may not use (12 atoms): 10 s on 4 vCPUs (AMD EPYC).", "r²SCAN+rVV10 single point, 2 runs (12 atoms): 30 s (192 k-points) and 31 s (40 k-points, spin-polarised) on 4 vCPUs (AMD EPYC).", "r²SCAN+rVV10 relaxation, 2 runs (12 atoms): 11 s (180 k-points, 2 steps) and 21 s (80 k-points, 9 steps) on 16 vCPUs (AMD EPYC).", "r²SCAN+rVV10 single point with band energies (12 atoms, 96 k-points, bands at 100 k-points): 19 s on 16 vCPUs (AMD EPYC).", "r²SCAN+rVV10 single point with band energies (12 atoms, 96 k-points, bands at 8 k-points): 20 s on 4 vCPUs (AMD EPYC).", "Together these used 20 vCPU-minutes."]}}